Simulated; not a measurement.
{"formula": "PbCo3(P2O7)2", "space_group": "P2_1/c", "property": "electric field gradients and quadrupole couplings", "method": {"name": "r²SCAN+U (U = 2.3 eV on Co)", "program": "dft", "known_error": "In our tests on 74 crystals, none a known magnet or with a U, 83 quadrupole couplings lay typically 10% from the measured ones, but small ones can be far off, and in four salts with nearly degenerate d orbitals Fe's Mössbauer splittings were mostly 1.6 to 3 times too large."}, "notes": ["The gradients are for atoms at rest. Vzz is the tensor's principal value of largest size. A coupling is the size of eQVzz/h, for the isotope's tabulated quadrupole moment Q (Stone, IAEA, INDC(NDS)-0833, 2021). A site's number counts its element's sites in the structure's order.", "Spin–orbit coupling is left out, which can move the gradients at and beside Pb. In our tests it moved some heavy elements' by next to nothing, and Bi's in Bi₂Se₃ by over half.", "We haven't compared a gradient at Pb with measurement, so the known error doesn't cover it.", "The gradients are those of the magnetic state, whose order, uneven filling of the orbitals or slight distortion can give a site a gradient or an asymmetry that the structure's symmetry forbids. Where it makes a site's atoms differ, the largest is given. An NQR line leaves out the hyperfine field of that order, which would split it.", "The remaining notes are on the crystal's structure and ground state.", "In our tests on oxides, the gap in r²SCAN with a U missed measured ones by 0.5 eV on average, and was about as often too wide as too narrow.", "r²SCAN+U can choose the wrong magnetic order, or give one to a crystal that really has none."], "caution": "Some of these results are doubtful; see the notes after them.", "values": {"sites": {"Pb": {"Vzz_1e21_V_per_m2": 8.43, "asymmetry": 0.93}, "Co1": {"Vzz_1e21_V_per_m2": -8.84, "asymmetry": 0.99, "isotope": "59Co", "quadrupole_coupling_size_MHz": 89.8, "highest_NQR_line_MHz": 17.2}, "Co2": {"Vzz_1e21_V_per_m2": -8.97, "asymmetry": 0.86, "Vzz_axis": "at 58° to its shortest bond (to O)", "isotope": "59Co", "quadrupole_coupling_size_MHz": 91.1, "highest_NQR_line_MHz": 17.9}, "P1": {"Vzz_1e21_V_per_m2": 5.88, "asymmetry": 0.49}, "P2": {"Vzz_1e21_V_per_m2": 5.8, "asymmetry": 0.19}, "O1": {"Vzz_1e21_V_per_m2": 8.55, "asymmetry": 0.33, "isotope": "17O", "quadrupole_coupling_size_MHz": 5.29, "highest_NQR_line_MHz": 1.56}, "O2": {"Vzz_1e21_V_per_m2": 8.49, "asymmetry": 0.73, "isotope": "17O", "quadrupole_coupling_size_MHz": 5.25, "highest_NQR_line_MHz": 1.45}, "O3": {"Vzz_1e21_V_per_m2": 13.4, "asymmetry": 0.45, "isotope": "17O", "quadrupole_coupling_size_MHz": 8.27, "highest_NQR_line_MHz": 2.39}, "O4": {"Vzz_1e21_V_per_m2": 8.43, "asymmetry": 0.32, "isotope": "17O", "quadrupole_coupling_size_MHz": 5.22, "highest_NQR_line_MHz": 1.54}, "O5": {"Vzz_1e21_V_per_m2": 8.74, "asymmetry": 0.66, "isotope": "17O", "quadrupole_coupling_size_MHz": 5.41, "highest_NQR_line_MHz": 1.52}, "O6": {"Vzz_1e21_V_per_m2": 8.48, "asymmetry": 0.93, "isotope": "17O", "quadrupole_coupling_size_MHz": 5.25, "highest_NQR_line_MHz": 1.4}, "O7": {"Vzz_1e21_V_per_m2": 9.6, "asymmetry": 0.58, "isotope": "17O", "quadrupole_coupling_size_MHz": 5.94, "highest_NQR_line_MHz": 1.69}}}, "structure": {"cell": {"a": 7.501, "b": 7.766, "c": 9.556, "beta": 112.15}, "sites": [["Pb", "2a", 0, 0, 0], ["Co", "2b", 0.5, 0, 0], ["Co", "4e", 0.3146, 0.1252, 0.4728], ["P", "4e", 0.1048, 0.0562, 0.7014], ["P", "4e", 0.3898, 0.7035, 0.1948], ["O", "4e", 0.0974, 0.5177, 0.8072], ["O", "4e", 0.1241, 0.1748, 0.5825], ["O", "4e", 0.1842, 0.6298, 0.1799], ["O", "4e", 0.2313, 0.1172, 0.8625], ["O", "4e", 0.3469, 0.6246, 0.6137], ["O", "4e", 0.4734, 0.5775, 0.1137], ["O", "4e", 0.4989, 0.2104, 0.1349]], "relaxed_in": "r²SCAN+U (U = 2.3 eV on Co)", "starting_structure": "a calculated one from the Materials Project"}, "ground_state": {"method": "r²SCAN+U", "program": "dft", "energy_above_hull_meV_per_atom": 0, "magnetic_order": "antiferromagnetic"}, "notes_on_the_results": {"notes": ["By Löwdin's projections, Co1's d orbitals hold 7.21 electrons, and dxy + dx²−y² − (dxz + dyz)/2 − dz² is −0.33, with z along the axis of Vzz; Co2's d orbitals hold 7.20 electrons, and dxy + dx²−y² − (dxz + dyz)/2 − dz² is −0.43, with z along the axis of Vzz. These counts move charge from anions to cations, so they compare only between sites with like neighbours, and to about 0.03 electron. A positive imbalance makes Vzz more positive, but uneven p orbitals, which aren't counted, often outweigh it.", "Where the asymmetry is near 1, Vzz's sign and axis say little.", "The remaining notes are on the crystal's structure and ground state.", "The electrons with a U may settle in several states, and this is the lowest that a search found in this cell."]}, "run_times": {"this_property": ["r²SCAN+U single point with electric field gradients (44 atoms, 80 k-points, spin-polarised): 2.4 min on 16 vCPUs (AMD EPYC).", "r²SCAN+U single point (44 atoms, 80 k-points, spin-polarised): 3.2 min on 16 vCPUs (AMD EPYC).", "Together these used 90 vCPU-minutes."]}}